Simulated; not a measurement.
{"formula": "Cu2CoGeS4", "space_group": "I-42m", "property": "magnetic ordering temperature, exchange couplings and magnons", "method": {"name": "r²SCAN linear response, with a classical Monte Carlo", "program": "The DFT code and UppASD 6.0.2", "known_error": "On insulators it came within a fifth of the measured ordering temperature for 10 of 16 in our first test, but within a quarter for only 3 of 11 in a second, where it gave 0.5 to 5 times the measured one."}, "notes": ["These values belong to the calculated collinear order, which may well not be the real one, and another order would have others.", "The spins are turned slightly, with all the electrons free to relax, and the energy is mapped on E = −Σ J e·e over pairs of unit vectors, so a positive J favours parallel spins.", "The response is on a k-mesh of 98 points, with 172 empty bands and a smearing of 0.05 eV.", "The model leaves out anisotropy, which can hold a collinear order against a small gain.", "The Curie–Weiss temperature is much rougher than an ordering temperature, and can have the wrong sign where couplings compete.", "A coupling's neighbours are the number of such pairs that an atom of its first site has, on average.", "With the same couplings, quantum spins S would have mean-field and Curie–Weiss temperatures (S + 1)/S times as large as these classical ones.", "The remaining notes are on the crystal's structure and ground state.", "r²SCAN can choose the wrong magnetic order, or give one to a crystal that really has none."], "caution": "Some of these results are doubtful; see the notes after them.", "structure": {"cell": {"a": 5.249, "c": 10.532}, "sites": [["Cu", "4d", 0, 0.5, 0.25], ["Co", "2a", 0, 0, 0], ["Ge", "2b", 0, 0, 0.5], ["S", "8i", 0.2475, 0.2475, 0.3745]], "relaxed_in": "r²SCAN", "starting_structure": "a measured one from the Crystallography Open Database"}, "values": {"neel_temperature_K": null, "mean_field_temperature_K": null, "curie_weiss_temperature_K": -121, "model_keeps_the_order": false, "magnon_bandwidth_meV": null, "mean_spins_with_what_they_induce_μB": {"Co": 2.92}, "chief_couplings": [{"pair": "Co–Co", "distance_Å": 5.25, "neighbours": 4, "spins": "half opposed", "J_meV": -1.29}, {"pair": "Co–Co", "distance_Å": 6.44, "neighbours": 8, "spins": "half opposed", "J_meV": -0.8}, {"pair": "Co–Co", "distance_Å": 7.42, "neighbours": 4, "spins": "opposed", "J_meV": -4.22}, {"pair": "Co–Co", "distance_Å": 9.83, "neighbours": 16, "spins": "half opposed", "J_meV": -0.28}]}, "ground_state": {"method": "r²SCAN", "program": "dft", "energy_above_hull_meV_per_atom": 0, "magnetic_order": "antiferromagnetic"}, "notes_on_the_results": {"notes": ["In this calculation it is an insulator.", "All of one atom's couplings add up to: Co +16.9 meV. In such a sum each counts as positive where it favours this order. The model fades them out between 7 and 14 Å, and each sum is of the faded ones, though the chief couplings are given whole. In the model, parallel spins lie 24 meV per spin above this order, with the structure held.", "Cooled in UppASD, the model ends in a spiral or canted state, 0.06 meV per spin below this order. That gain is 0.7% of the cooled state's energy. In that state the Co–Co pairs at 6.44 Å that are parallel in this order have a mean cosine of 0.00, and the Co–Co pairs at 6.44 Å that are opposed in this order have a mean cosine of −0.09.", "In a classical Monte Carlo (UppASD) the cooled state orders at 31 K, against 65 K in mean field. Since that state isn't the collinear order that was calculated, neither of its temperatures is given as a value. Couplings from small turns may not hold so far from the calculated order, so they suggest only that turning some spins would lower it. Its layers or chains are hardly coupled, or their couplings cancel, and a lone layer or chain of such spins never quite orders. So the Monte Carlo's figure is only an estimate: the temperature at which the order spreads across the finite sample that was simulated, or across one of its layers. Whether and where the real crystal orders would depend on its anisotropy and on quantum fluctuations, which are left out.", "The remaining notes are on the crystal's structure and ground state.", "Without a U, the gap in r²SCAN of a compound with moments on an open d shell can be several times too narrow."]}, "run_times": {"this_property": ["r²SCAN single point (16 atoms, 64 k-points, spin-polarised, light settings): 20 s on 16 vCPUs (Intel Xeon).", "r²SCAN single point with exchange couplings (16 atoms, 98 k-points, spin-polarised): 3.5 min on 16 vCPUs (AMD EPYC).", "UppASD, classical Heisenberg Monte Carlo temperature scan with the model's ground state and spin waves (2 spins and 70 couplings per cell, supercells of some thousands of spins): 1.7 min on 16 vCPUs (AMD EPYC).", "Together these used 88 vCPU-minutes."]}}